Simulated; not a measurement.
{"material": "GaN with Zr on 6.25% of the cation sites and compensating vacancies on 2.08% of the cation sites, stress-free", "series": ["Wurtzites with 3 Zr on cation sites and 1 cation vacancy, in a cell of 48 formula units, stress-free: the host changes", "GaN with 3 X on cation sites and 1 cation vacancy, in a cell of 48 formula units, stress-free: the element X changes", "GaN with 3n Zr on cation sites and n cation vacancies, in a cell of 48 formula units, stress-free: the number n changes"], "method": "Plane-wave PAW DFT in our DFT code, with static nuclei, in a neutral periodic cell of 48 formula units, Ga44Zr3N48. Structures were searched with the learned potential PET-MAD, which also proposed the steps, and relaxed on r²SCAN+rVV10's forces at the k-point (¼, ¼, ¼). Values in r²SCAN, PBEsol and LDA are each relaxed again in that functional, on its own lattice, and HSE06's are single points on the r²SCAN+rVV10 structures. Energies, gaps and charges are taken on four k-points that include Γ, after a search for lower electronic states, which also tries spin in the main method, and in the others if the gap is narrow. A gap is between the last filled and the first empty level there, a defect's included. The smooth cutoff is centred at 570 eV, or 510 eV in HSE06. The cell's size and c/a are free, and it keeps its hexagonal or cubic shape. The cations are in one fixed quasi-random arrangement. Coordinations are Hoppe's effective ones, with their weighted bond lengths. PET-MAD tried each compensating vacancy or guest anion on each site in turn, separately in each stress-free phase. The layered structure is the wurtzite's own cell, relaxed with each column's mean buckling held at zero, so it needn't be a minimum. Rock salt and zinc blende have a quasi-random arrangement of their own. Two cells' levels are lined up by the mean electrostatic potential at their N atoms. There is no vibrational, surface or interface energy.", "known_errors": ["The checks against measurements give mean differences, for r²SCAN+rVV10 unless another method is named. Our marks were set beforehand. A value's is in brackets, and changes between compositions or stresses have to be within 50% of their size, with 80% going the right way.", "The lattice constant a, against AlScN and GaScN films: 0.8% off on 13 values (mark 1%); the changes are 31% off; 9 of 9 go the right way. This met our marks.", "The ratio c/a, against AlScN, AlBN, GaScN and ZnMgO films: 0.9% off on 20 values (mark 1.5%); the changes are 33% off; 12 of 12 go the right way. This met our marks.", "The HSE06 gap, against AlScN, AlBN, AlYN and ZnMgO films: 12% off on 13 values (mark 10%); the changes are 39% off; 7 of 8 go the right way. This missed our marks.", "The dopant's share past which rock salt is lower than wurtzite, against where it first appears in films: 33% off on 4 values (mark 25%). This missed our marks. It's 49% against 35 to 40% in AlScN, 37% against 58% in ZnMgO, and 19% against 30% in AlCrN.", "Other dopants weren't checked, nor the effects of vacancies or strain.", "VASP's r²SCAN+rVV10 differs by 1% on 7 energies (of 339 meV per formula unit on average).", "In undoped crystals, on 33 energies (of 350 meV per formula unit on average), the differences from the RPA are 3% for r²SCAN+rVV10, 5% for r²SCAN, 9% for PBEsol, 6% for LDA and 4% for HSE06.", "A doped cell's stress-free phases are searched twice, the second time harder. So a lower form may remain.", "Another quasi-random arrangement of the dopants changed 36 energies between phases by 5% on average, and 27 meV per formula unit at most."], "energy_over_the_wurtzite_phase_meV_per_formula_unit": {"layered hexagonal (held flat)": {"r²SCAN+rVV10": 380.7, "r²SCAN": 386.4, "PBEsol": 360.2, "LDA": 374.2, "HSE06": 380.7, "methods_agree_on_the_sign": "yes"}, "rock salt": {"r²SCAN+rVV10": 717.5, "r²SCAN": 772.8, "PBEsol": 684.6, "LDA": 696.8, "HSE06": 779.9, "methods_agree_on_the_sign": "yes"}, "zinc blende": {"r²SCAN+rVV10": 23.0, "r²SCAN": 23.6, "PBEsol": 20.2, "LDA": 19.8, "HSE06": 29.8, "methods_agree_on_the_sign": "yes"}}, "lowest_of_these": {"r²SCAN+rVV10": "wurtzite", "r²SCAN": "wurtzite", "PBEsol": "wurtzite", "LDA": "wurtzite", "HSE06": "wurtzite"}, "changes": {"from": "GaN, stress-free", "the layered hexagonal (held flat) phase's energy over the wurtzite phase's, in meV per formula unit": {"r²SCAN+rVV10": -109.5, "r²SCAN": -109.0, "PBEsol": -107.9, "LDA": -112.8, "HSE06": -109.0, "methods_agree_on_the_sign": "yes"}, "the rock salt phase's energy over the wurtzite phase's, in meV per formula unit": {"r²SCAN+rVV10": -173.8, "r²SCAN": -174.3, "PBEsol": -175.9, "LDA": -183.8, "HSE06": -175.2, "methods_agree_on_the_sign": "yes"}, "the zinc blende phase's energy over the wurtzite phase's, in meV per formula unit": {"r²SCAN+rVV10": 9.3, "r²SCAN": 9.6, "PBEsol": 8.6, "LDA": 9.0, "HSE06": 10.9, "methods_agree_on_the_sign": "yes"}, "the wurtzite phase's gap, in eV": {"r²SCAN+rVV10": -1.0, "r²SCAN": -1.0, "PBEsol": -0.96, "LDA": -1.01, "HSE06": -1.0, "methods_agree_on_the_sign": "yes"}, "the wurtzite phase's last filled and first empty levels, in eV": {"HSE06": [0.93, -0.08]}}, "phases": {"wurtzite": {"search": "PET-MAD relaxed 91 starts, of which 91 kept this phase, and r²SCAN+rVV10 refined 13.", "r²SCAN+rVV10": {"a_A": 3.207, "c_A": 5.192, "c_over_a": 1.619, "mean_u": 0.3811, "least_and_most_buckling_of_a_column_A": [0.11, 0.67], "volume_per_cation_site_A3": 23.13, "by_element": {"Ga": {"coordination": 4.0, "bond_A": 1.946, "bader_charge_e": 1.66}, "Zr": {"coordination": 4.1, "bond_A": 2.074, "bader_charge_e": 2.32}, "N": {"coordination": 3.9, "bond_A": 1.952, "bader_charge_e": -1.67}}}, "r²SCAN": {"a_A": 3.214, "c_A": 5.204}, "PBEsol": {"a_A": 3.212, "c_A": 5.202}, "LDA": {"a_A": 3.182, "c_A": 5.157}, "gap_eV": {"r²SCAN+rVV10": 1.37, "r²SCAN": 1.36, "PBEsol": 0.93, "LDA": 1.12, "HSE06": 2.26}, "lowest_sites_found": [{"what": "cation vacancy", "bonded_sites": ["N", "N", "N", "N"], "nearest_dopant_A": 3.2}]}, "layered hexagonal (held flat)": {"r²SCAN+rVV10": {"a_A": 3.323, "c_A": 4.741, "c_over_a": 1.427, "mean_u": 0.5, "least_and_most_buckling_of_a_column_A": [0.0, 0.0], "volume_per_cation_site_A3": 22.67, "by_element": {"Ga": {"coordination": 3.5, "bond_A": 1.936, "bader_charge_e": 1.7}, "Zr": {"coordination": 4.4, "bond_A": 2.085, "bader_charge_e": 2.34}, "N": {"coordination": 3.5, "bond_A": 1.945, "bader_charge_e": -1.7}}}, "r²SCAN": {"a_A": 3.324, "c_A": 4.784}, "PBEsol": {"a_A": 3.329, "c_A": 4.749}, "LDA": {"a_A": 3.301, "c_A": 4.7}, "gap_eV": {"r²SCAN+rVV10": 1.82, "r²SCAN": 1.8, "PBEsol": 1.35, "LDA": 1.59, "HSE06": 2.63}, "last_filled_and_first_empty_levels'_shifts_from_the_wurtzite_phase_eV": {"HSE06": [-0.42, -0.04]}}, "rock salt": {"search": "PET-MAD relaxed 91 starts, of which 91 kept this phase, and r²SCAN+rVV10 refined 10.", "r²SCAN+rVV10": {"a_A": 4.243, "volume_per_cation_site_A3": 19.09, "by_element": {"Ga": {"coordination": 5.9, "bond_A": 2.109, "bader_charge_e": 1.75}, "Zr": {"coordination": 5.8, "bond_A": 2.179, "bader_charge_e": 2.4}, "N": {"coordination": 5.8, "bond_A": 2.113, "bader_charge_e": -1.75}}}, "r²SCAN": {"a_A": 4.252}, "PBEsol": {"a_A": 4.251}, "LDA": {"a_A": 4.214}, "gap_eV": {"r²SCAN+rVV10": 1.18, "r²SCAN": 1.16, "PBEsol": 0.61, "LDA": 0.64, "HSE06": 1.96}, "last_filled_and_first_empty_levels'_shifts_from_the_wurtzite_phase_eV": {"HSE06": [-0.71, -1.01]}, "lowest_sites_found": [{"what": "cation vacancy", "bonded_sites": ["N", "N", "N", "N", "N", "N"], "nearest_dopant_A": 3.0}]}, "zinc blende": {"search": "PET-MAD relaxed 91 starts, of which 90 kept this phase, and r²SCAN+rVV10 refined 9.", "r²SCAN+rVV10": {"a_A": 4.521, "volume_per_cation_site_A3": 23.11, "by_element": {"Ga": {"coordination": 4.0, "bond_A": 1.947, "bader_charge_e": 1.65}, "Zr": {"coordination": 3.9, "bond_A": 2.051, "bader_charge_e": 2.29}, "N": {"coordination": 3.9, "bond_A": 1.952, "bader_charge_e": -1.65}}}, "r²SCAN": {"a_A": 4.532}, "PBEsol": {"a_A": 4.529}, "LDA": {"a_A": 4.488}, "gap_eV": {"r²SCAN+rVV10": 1.5, "r²SCAN": 1.48, "PBEsol": 1.05, "LDA": 1.25, "HSE06": 2.37}, "last_filled_and_first_empty_levels'_shifts_from_the_wurtzite_phase_eV": {"HSE06": [-0.28, -0.17]}, "lowest_sites_found": [{"what": "cation vacancy", "bonded_sites": ["N", "N", "N", "N"], "nearest_dopant_A": 3.2}]}}, "r²SCAN+rVV10_structure_of_the_wurtzite_phase": {"cell_A": [[9.621, 0.0, 0.0], [0.0, 11.11, 0.0], [0.0, 0.0, 10.385]], "fractional_positions": {"Ga": "0.9997 0.0008 0.9998; 0.1660 0.2515 0.0009; 0.0023 0.1668 0.2516; 0.1654 0.4182 0.2501; 0.9959 0.9998 0.5034; 0.1641 0.2545 0.5022; 0.0018 0.1668 0.7510; 0.1627 0.4200 0.7509; 0.9996 0.5009 0.9995; 0.1652 0.7484 0.9989; 0.0035 0.6665 0.2522; 0.1631 0.9143 0.2462; 0.9984 0.5000 0.5012; 0.1617 0.7450 0.5040; 0.9912 0.6681 0.7480; 0.1615 0.9144 0.7536; 0.3329 0.9995 0.0006; 0.5013 0.2476 0.0040; 0.3307 0.1694 0.2479; 0.4975 0.4119 0.2536; 0.5035 0.2516 0.4995; 0.3306 0.1674 0.7553; 0.3320 0.5019 0.0037; 0.4967 0.7505 0.9939; 0.3281 0.6686 0.2521; 0.5002 0.9208 0.2474; 0.3289 0.5033 0.4958; 0.5045 0.7445 0.5062; 0.3301 0.6739 0.7475; 0.5048 0.9115 0.7519; 0.6683 0.9995 0.9993; 0.8350 0.2487 0.0001; 0.6685 0.1658 0.2509; 0.8383 0.4099 0.2519; 0.6722 0.9998 0.5018; 0.8346 0.2498 0.5027; 0.6702 0.1635 0.7505; 0.8368 0.4162 0.7492; 0.6710 0.4960 0.0010; 0.8363 0.7520 0.9937; 0.8377 0.9219 0.2518; 0.6724 0.5022 0.4985; 0.8318 0.7497 0.5066; 0.8334 0.9126 0.7481", "Zr": "0.3341 0.9969 0.5009; 0.5020 0.4230 0.7459; 0.6671 0.6676 0.2244", "N": "0.0023 0.0032 0.1881; 0.1660 0.2526 0.1891; 0.0017 0.1664 0.4401; 0.1644 0.4177 0.4376; 0.0016 0.0032 0.6903; 0.1678 0.2530 0.6906; 0.0018 0.1670 0.9394; 0.1675 0.4176 0.9397; 0.9991 0.5002 0.1881; 0.1655 0.7491 0.1871; 0.9981 0.6641 0.4385; 0.1575 0.9111 0.4359; 0.9997 0.5000 0.6888; 0.1610 0.7508 0.6905; 0.0000 0.6655 0.9377; 0.1662 0.9161 0.9417; 0.3305 0.0021 0.1926; 0.4997 0.2468 0.1916; 0.3325 0.1742 0.4374; 0.4988 0.4182 0.4427; 0.3302 0.0021 0.6985; 0.4994 0.2410 0.6879; 0.3332 0.1675 0.9429; 0.5003 0.4158 0.9476; 0.3342 0.5007 0.1916; 0.4834 0.7587 0.1873; 0.3313 0.6686 0.4379; 0.5109 0.9135 0.4349; 0.3212 0.5074 0.6830; 0.4823 0.7584 0.6837; 0.3315 0.6657 0.9375; 0.5003 0.9181 0.9403; 0.6683 0.0003 0.1880; 0.8358 0.2459 0.1887; 0.6678 0.1668 0.4394; 0.8362 0.4138 0.4379; 0.6673 0.9998 0.6892; 0.8361 0.2473 0.6903; 0.6671 0.1668 0.9396; 0.8355 0.4145 0.9385; 0.6682 0.4824 0.1924; 0.8496 0.7597 0.1881; 0.6680 0.6661 0.4330; 0.8341 0.9179 0.4381; 0.6762 0.4856 0.6792; 0.8421 0.7567 0.6855; 0.6668 0.6654 0.9941; 0.8342 0.9186 0.9379"}}, "run_times": ["one phase's search with PET-MAD, and its r²SCAN+rVV10 relaxations in our DFT code, 6 runs (95 atoms): 313 to 742 s each on 8 vCPUs (AMD EPYC).", "one route's r²SCAN+rVV10 relaxations and elastic bands in our DFT code, with starts and steps from PET-MAD (95 atoms): 665 s on 8 vCPUs (AMD EPYC).", "r²SCAN+rVV10 single points in our DFT code, with a search for lower electronic states and Bader charges (95 atoms): 594 s on 16 vCPUs (AMD EPYC).", "the phases, bands and saddle relaxed again in r²SCAN, in our DFT code, with steps from PET-MAD (95 atoms): 526 s on 8 vCPUs (AMD EPYC).", "r²SCAN single points in our DFT code, with a search for lower electronic states (95 atoms): 250 s on 16 vCPUs (AMD EPYC).", "the phases, bands and saddle relaxed again in PBEsol, in our DFT code, with steps from PET-MAD (95 atoms): 491 s on 8 vCPUs (AMD EPYC).", "PBEsol single points in our DFT code, with a search for lower electronic states (95 atoms): 83 s on 16 vCPUs (AMD EPYC).", "the phases, bands and saddle relaxed again in LDA, in our DFT code, with steps from PET-MAD (95 atoms): 462 s on 8 vCPUs (AMD EPYC).", "LDA single points in our DFT code, with a search for lower electronic states (95 atoms): 128 s on 16 vCPUs (AMD EPYC).", "HSE06 single points in our DFT code, with a search for lower electronic states (95 atoms): 64 s on one H200."]}